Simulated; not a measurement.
{"formula": "NaLaP2O7", "space_group": "Pnma", "property": "refractive index and optical absorption", "method": {"name": "r²SCAN by independent particles, moved to HSE06's gap, without excitons, local fields, phonons or spin–orbit coupling", "program": "dft", "known_error": "In our tests on 54 crystals with direct gaps over 1.2 eV, it missed the refractive index measured below the gap by 3% on average, while Abbe numbers were about a quarter too high, and absorption near the edge was often only half the measured."}, "notes": ["r²SCAN misplaces the f levels of La, so the transitions from or to them are unreliable.", "The onsets share the error of HSE06's gap. In our tests on 19 crystals other than halides to which it gave over 6 eV, HSE06 missed the measured gap, mostly an edge of absorption, by 0.65 eV on average, and was usually too narrow.", "The remaining notes are on the crystal's structure and ground state.", "The gap in r²SCAN is typically 20 to 30% too narrow, by our tests."], "structure": {"cell": {"a": 8.654, "b": 5.324, "c": 12.733}, "sites": [["Na", "4c", 0.1203, 0.25, 0.0792], ["La", "4c", 0.1803, 0.25, 0.764], ["P", "4c", 0.0176, 0.25, 0.3194], ["P", "4c", 0.2681, 0.25, 0.4673], ["O", "4c", 0.0866, 0.25, 0.4362], ["O", "4c", 0.2697, 0.25, 0.5856], ["O", "4c", 0.3439, 0.25, 0.1746], ["O", "8d", 0.0735, 0.0094, 0.2659], ["O", "8d", 0.1583, 0.5148, 0.9216]], "relaxed_in": "r²SCAN", "starting_structure": "a calculated one from the Materials Project"}, "values": {"refractive_index_at_long_wavelengths": 1.63, "electronic_permittivity": 2.65, "refractive_index_at_589_nm": 1.64, "refractive_index_at_589_nm_by_polarisation": {"along a": 1.63, "along b": 1.65, "along c": 1.64}, "birefringence_at_long_wavelengths": 0.016, "birefringence_at_589_nm": 0.018, "abbe_number": 74, "onset_of_direct_absorption_at_1_per_μm_eV": 7.22, "onset_above_band_gap_eV": 0.08, "onset_of_direct_absorption_at_10_per_μm_eV": 7.57, "direct_absorption_at_589_nm_per_μm": 0, "efficiency_of_an_ideal_solar_cell_0.5_μm_thick_by_direct_absorption_percent": 0.0}, "ground_state": {"method": "r²SCAN", "program": "dft", "energy_above_hull_meV_per_atom": 0, "magnetic_order": "none"}, "notes_on_the_results": {"notes": ["Every transition is moved up by 1.74 eV, which makes the least direct gap 7.14 eV, as in HSE06. That is also its band gap.", "The transition across r²SCAN's least direct gap, at Γ, is forbidden or nearly so: its Kane energy 2|p|²/m is under 0.01 eV. The first transition at that point whose mean Kane energy is 1 eV or more lies 1.84 eV higher.", "The polarisations' onsets lie close together: their spread, from where one reaches 1 per μm to where all do, is 0.07 eV.", "Up to 14 eV, the mean ε₂, smoothed by 0.1 eV, has a peak of 3.3 at 11.8 eV."]}, "run_times": {"this_property": ["HSE06 single point with band energies (44 atoms, 18 k-points, bands at 6 k-points): 56 s on 32 vCPUs (AMD EPYC).", "r²SCAN single point with independent-particle optics, 2 runs (44 atoms, 36 k-points): 25 s (1 k-point for the optics, 129 empty bands) and 6.5 min (175 empty bands, k·p interpolation between the k-points) on 16 vCPUs (AMD EPYC).", "Together these used 2.3 vCPU-hours."]}}